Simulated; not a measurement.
{"formula": "La2MgPt2Zn3", "space_group": "Cm", "property": "surface energy and work function", "of": {"face": "(0 1 0)", "termination": "La2MgPt2Zn3, with La2MgPt2Zn3 at 2.11 Å beneath it as cut"}, "method": {"name": "r²SCAN on a slab", "program": "dft", "known_error": "In our r²SCAN tests, work functions were 0.2 eV too low on average and up to 0.7 (37 faces of 16 crystals), and five elements' mean surface energies within 21% of measurement; compounds' are untested."}, "notes": ["The surface stress is rough: in our test on one face of a metal, it went from 0.8 to 1.9 N/m with the mesh and the thickness.", "The slab is bare and stoichiometric. A learned potential (PET-OMat) chose its cut and starting positions, from which r²SCAN relaxed it. A reconstruction may have been missed, and no other thickness was tried.", "The values leave out spin–orbit coupling."], "values": {"surface_energy_J_per_m2": 1.18, "work_function_eV": 3.31, "tensile_surface_stress_averaged_over_directions_N_per_m": 1.1, "outer_atoms_move_out_from_slab_middle_A": {"Pt": -0.15, "Zn": {"least": -0.21, "greatest": -0.06}, "Mg": 0.07, "La": -0.08}}, "structure": {"cell": {"a": 10.156, "b": 4.228, "c": 7.792, "beta": 90.8}, "sites": [["La", "2a", 0, 0, 0], ["La", "2a", 0.1301, 0, 0.522], ["Mg", "2a", 0.4068, 0, 0.3138], ["Pt", "2a", 0.2821, 0, 0.004], ["Pt", "2a", 0.8451, 0, 0.5169], ["Zn", "2a", 0.414, 0, 0.7075], ["Zn", "2a", 0.7148, 0, 0.2086], ["Zn", "2a", 0.7163, 0, 0.817]], "relaxed_in": "r²SCAN", "starting_structure": "a calculated one from the Open Quantum Materials Database", "slab": {"atoms": 40, "thickness_A": 10.6, "surface_cell": {"a": 7.79, "b": 10.16, "gamma": 89.2}}}, "ground_state": {"method": "r²SCAN", "program": "dft", "energy_above_hull_meV_per_atom": 24, "magnetic_order": "none"}, "notes_on_the_results": {"notes": ["The cut breaks 15.2 La–Zn (3.22 to 3.43 Å), 7.6 Pt–Zn (2.65 to 2.74 Å), 5.1 La–Mg (3.38 to 3.48 Å), 5.1 La–Pt (3.04 to 3.06 Å), 2.5 Mg–Pt (2.72 Å), 2.5 Mg–Zn (2.98 Å) and 2.5 Zn–Zn (3.05 Å) bonds per nm², for the two new faces together."]}, "run_times": {"this_property": ["The learned potential PET-OMat, first guess at the structure, which DFT may not use (8 atoms): 10 s on 4 vCPUs (AMD EPYC).", "The learned potential PET-OMat, screening and relaxations of candidate slabs, 3 runs (at most 112 atoms): from 30 s (1 face) to 3.3 min (13 faces) on 16 vCPUs, summing to 4.8 min.", "r²SCAN relaxation in a fixed cell, 5 runs (cell with vacuum): from 71 s (16 atoms, 81 k-points, 4 steps) to 6.0 min (48 atoms, 27 k-points, 6 steps) on 16 vCPUs (Intel Xeon), summing to 13 min.", "r²SCAN single point, 10 runs: from 35 s (16 atoms, 169 k-points, cell with vacuum) to 7.8 min (48 atoms, 52 k-points, cell with vacuum) on 16 vCPUs (Intel Xeon), summing to 24 min.", "Together these used 11 vCPU-hours.", "These runs were for 5 cuts of its faces together."]}}